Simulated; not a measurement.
{"formula": "EuAu2", "space_group": "Imma", "property": "electric field gradients and quadrupole couplings", "method": {"name": "r²SCAN", "program": "dft", "known_error": "These runs use the DFT code's usual PAW data, as the ground state did."}, "notes": ["The gradients are for atoms at rest. Vzz is the tensor's principal value of largest size. A coupling is the size of eQVzz/h, for the isotope's tabulated quadrupole moment Q (Stone, IAEA, INDC(NDS)-0833, 2021).", "Spin–orbit coupling is left out, which can move the gradients at and beside Eu and Au. In our tests it moved some heavy elements' by next to nothing, and Bi's in Bi₂Se₃ by over half.", "We haven't compared a gradient at Eu with measurement, so the known error doesn't cover it.", "The gradients are those of the magnetic state, whose order, uneven filling of the orbitals or slight distortion can give a site a gradient or an asymmetry that the structure's symmetry forbids. Where it makes a site's atoms differ, the largest is given. An NQR line leaves out the hyperfine field of that order, which would split it.", "The remaining notes are on the crystal's structure and ground state.", "r²SCAN puts Eu's filled 4f levels too high, which narrows the gap of a compound of divalent Eu or closes it, and its volume can be 5% too small.", "r²SCAN can choose the wrong magnetic order in a metal."], "caution": "Some of these results are doubtful; see the notes after them.", "values": {"sites": {"Eu": {"Vzz_1e21_V_per_m2": 2.94, "asymmetry": 0.68, "isotope": "151Eu", "quadrupole_coupling_size_MHz": 64.3, "highest_NQR_line_MHz": 17.9}, "Au": {"Vzz_1e21_V_per_m2": 20.5, "asymmetry": 0.15, "Vzz_axis": "towards a neighbouring Au", "isotope": "197Au", "quadrupole_coupling_size_MHz": 271, "highest_NQR_line_MHz": 136}}}, "structure": {"cell": {"a": 4.72, "b": 7.283, "c": 8.223}, "sites": [["Eu", "4e", 0, 0.25, 0.0361], ["Au", "8h", 0, 0.0397, 0.6636]], "relaxed_in": "r²SCAN", "starting_structure": "a calculated one from the Materials Project"}, "ground_state": {"method": "r²SCAN", "program": "dft", "energy_above_hull_meV_per_atom": 0, "magnetic_order": "ferromagnetic"}, "notes_on_the_results": {"notes": ["By Löwdin's projections in the DFT code, Au's d orbitals hold 9.70 electrons, and dxy + dx²−y² − (dxz + dyz)/2 − dz² is −0.01, with z along the axis of Vzz. These counts move charge from anions to cations, so they compare only between sites with like neighbours, and to about 0.03 electron. A positive imbalance makes Vzz more positive, but uneven p orbitals, which aren't counted, often outweigh it.", "The gradient at Au is less sure than the known error says. Those of linear gold(I) were 11 to 38% too small, and those of square-planar gold(III) up to 1.9 mm/s off, most of all where the measured one is near zero.", "At Eu, a coarser mesh of k-points may change the gradient by up to a quarter, or by 0.04 × 10²¹ V/m² where it is small.", "The remaining notes are on the crystal's structure and ground state.", "Spin–orbit coupling takes the ground state's density of states at the Fermi level from 0.42 to 0.59 per eV per atom. So large a change may come from a sharp peak, and is then unreliable."]}, "run_times": {"this_property": ["r²SCAN single point with electric field gradients (6 atoms, 2,880 k-points, spin-polarised): 2.2 min on 16 vCPUs (Intel Xeon).", "r²SCAN single point with electric field gradients on a coarser k-mesh as a check (6 atoms, 1,440 k-points, spin-polarised): 57 s on 16 vCPUs (Intel Xeon).", "r²SCAN single point (6 atoms, 768 k-points, spin-polarised): 41 s on 16 vCPUs (AMD EPYC).", "Together these used 61 vCPU-minutes."]}}